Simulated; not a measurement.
{"formula": "Rb2AgEuF6", "space_group": "P-1", "property": "relaxed structure and formation energy", "method": {"name": "r²SCAN", "program": "dft", "known_error": "On oxides and halides in our tests, it missed measured formation enthalpies by 0.07 eV per atom and volumes by 1% on average. Its competing phases and elements may have used any of our builds. Put on one zero, their energies agreed within 0.13 meV per atom in nine of ten, but about one magnetic run in fifty ended in another state."}, "notes": ["A learned potential took the relaxation's first steps, and DFT finished it. No distortion of lower symmetry was looked for, except any that an order of spins or orbitals brings, so the crystal may be unstable against one.", "The hull is built from a list of measured and predicted phases of these elements, in the same method. Most of those were relaxed by a learned potential and then loosely by DFT, which in a few left the potential's cell as it was.", "In our tests the cohesive energies of 22 transition metals missed by 0.4 eV per atom on average, and a compound carries its elements' errors in proportion.", "A label such as F1 counts that element's sites, in the structure's order.", "r²SCAN puts Eu's filled 4f levels too high, which narrows the gap of a compound of divalent Eu or closes it, and its volume can be 5% too small. It also binds trivalent Eu too weakly, by about 0.6 eV for each Eu atom beyond its usual error, in our test against measurement.", "Beside the open 4f shell of trivalent Ce, Eu or Yb, the gap in r²SCAN usually opens at the 4f levels, and was 4 to 8 times too narrow in our tests on five oxides.", "r²SCAN can choose the wrong magnetic order, or give one to a crystal that really has none."], "caution": "Some of these results are doubtful; see the notes after them.", "structure": {"cell": {"a": 6.357, "b": 6.366, "c": 6.378, "alpha": 61.39, "beta": 61, "gamma": 62.03}, "sites": [["Rb", "2i", 0.2553, 0.2381, 0.2421], ["Ag", "1a", 0, 0, 0], ["Eu", "1h", 0.5, 0.5, 0.5], ["F", "2i", 0.1795, 0.3417, 0.7663], ["F", "2i", 0.3047, 0.8004, 0.6788], ["F", "2i", 0.3057, 0.7653, 0.2141]], "relaxed_in": "r²SCAN", "before_relaxation": {"source": "a calculated one, made by putting other elements into a structure from the Materials Project or the Crystallography Open Database and relaxing it with the learned potential PET-OMat", "space_group": "I4/m", "cell": {"a": 6.512, "c": 9.301}, "sites": [["Rb", "4d", 0, 0.5, 0.25], ["Ag", "2a", 0, 0, 0], ["Eu", "2b", 0, 0, 0.5], ["F", "4e", 0, 0, 0.256], ["F", "8h", 0.2054, 0.3138, 0]]}}, "values": {"formation_energy_eV_per_atom": -2.981, "energy_above_hull_meV_per_atom": 52, "cohesive_energy_eV_per_atom": 4.16, "band_gap_eV": 0.26, "gap_is_direct": true, "least_direct_gap_eV": 0.26, "density_g_per_cm3": 4.8, "volume_Å3_per_atom": 18.85, "magnetic_order": "ferromagnetic", "kind_of_order_is_decided_in_this_method": false, "net_moment_μB_per_formula_unit": 6.0, "dimensions_of_bonding": 3, "is_polar": false, "nearest_neighbours_Å": {"Eu–F": 2.23, "Ag–F": 2.4, "Rb–F": 2.81}, "neighbours": {"Rb": "12 F (6 at 2.81 to 3.01 and 6 at 3.43 to 3.75 Å) [distorted RbF₁₂ cuboctahedron]", "Ag": "6 F (2 at 2.40, 2 at 2.41 and 2 at 2.43 Å) [AgF₆ octahedron, angles 87 to 93°]", "Eu": "6 F at 2.23 Å [EuF₆ octahedron, angles 87 to 93°]", "F1": "1 Eu at 2.23 Å, 1 Ag at 2.41 Å and 3 Rb (1 at 2.81, 1 at 3.01 and 1 at 3.48 Å)", "F2": "1 Eu at 2.23 Å, 1 Ag at 2.43 Å and 3 Rb (1 at 2.87, 1 at 2.96 and 1 at 3.46 Å)", "F3": "1 Eu at 2.23 Å, 1 Ag at 2.40 Å and 4 Rb (2 at 2.90 to 2.96 and 2 at 3.43 to 3.57 Å)"}, "shortest_distances_of_other_pairs_Å": {"Rb–Ag": 3.78, "Rb–Eu": 3.92}, "lowest_mixture_of_other_formulas": [{"formula": "Rb2EuF5", "space_group": "Pnma", "share_of_atoms": 0.667, "formation_energy_eV_per_atom": -3.5, "structure_is_from": "Alexandria"}, {"formula": "Ag5F4", "space_group": "C2/m", "share_of_atoms": 0.15, "formation_energy_eV_per_atom": -1.064, "structure_is_from": "our own calculations"}, {"formula": "RbEuF4", "space_group": "Pnma", "share_of_atoms": 0.1, "formation_energy_eV_per_atom": -3.673, "structure_is_by_analogy": true}, {"formula": "RbAgF3", "space_group": "I4/mcm", "share_of_atoms": 0.083, "formation_energy_eV_per_atom": -2.067, "structure_is_from": "the Materials Project"}], "energy_above_that_mixture_meV_per_atom": 52}, "notes_on_the_results": {"notes": ["The crystal's relaxation began in space group I4/m with 10 atoms in the primitive cell, and didn't keep that symmetry.", "Through its 6 F, Ag shares corners with 6 Eu. Through its 6 F, Eu shares corners with 6 Ag. That count leaves out Rb.", "The formation energy is relative to bcc Rb, fcc Ag, distorted bcc Eu (antiferromagnetic in r²SCAN) and F₂ molecules.", "Another structure of this formula, one built by analogy with a form of Rb₂AgYF₆, in space group R-3m, lies 16 meV per atom above the crystal.", "Its Eu has a moment of about 6 μB, which marks it as trivalent, or nearly so. The real trivalent ion has no moment in its ground state, since its orbital moment, which is left out here, cancels its spin. r²SCAN also puts its one empty majority-spin 4f level at or just above the Fermi level, which closes any real gap or makes it far too narrow.", "The magnetic order is undecided, since the lowest states are too close to rank with confidence.", "The gap depends on the order: in r²SCAN and on the same k-points, another state, with opposed spins and no net moment, has a gap that is 0.12 eV wider.", "The band gap is direct, at the zone-boundary point k = (0.5, 0.5, 0.5). Both edges of the gap belong to the majority spin. Here k is in the reciprocal axes of the conventional cell."]}, "run_times": {"relaxation_and_ground_state": ["r²SCAN single point, 4 runs (10 atoms, spin-polarised): from 22 s (4×4×4 k-mesh) to 36 s (128 k-points, light settings) on 4 vCPUs (Intel Xeon), summing to 1.9 min.", "r²SCAN single point, 2 runs (spin-polarised): 21 s (10 atoms, 8×8×8 k-mesh) and 22 s (20 atoms, 64 k-points, light settings) on 16 vCPUs (AMD EPYC).", "r²SCAN relaxation (10 atoms, 6×6×6 k-mesh, spin-polarised, 6 steps): 79 s on 16 vCPUs (Intel Xeon).", "r²SCAN single point, 6 runs (spin-polarised): from 7 s (20 atoms, 64 k-points, light settings) to 42 s (20 atoms, 108 k-points) on 16 vCPUs, summing to 1.9 min.", "r²SCAN single point, 2 runs (10 atoms, 4×4×4 k-mesh, spin-polarised, light settings): 18 s each on 4 vCPUs (Intel Xeon).", "r²SCAN relaxation, 4 runs (spin-polarised): from 8 s (10 atoms, 192 k-points, 2 steps) to 93 s (20 atoms, 60 k-points, 11 steps) on 16 vCPUs, summing to 2.3 min.", "r²SCAN single point with band energies, 2 runs (10 atoms, 6×6×6 k-mesh, spin-polarised): 11 s (bands at 31 k-points) and 16 s (bands at 373 k-points) on 16 vCPUs (AMD EPYC).", "Together these used 1.9 vCPU-hours."]}}